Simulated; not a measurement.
{"formula": "NiWO4", "space_group": "P2/c", "property": "the electronic and static permittivities, Born charges and optical vibrations at Γ", "method": {"name": "the dielectric response, starting from the crystal as relaxed in PBE0", "program": "our DFT code", "run_in": "PBE0", "as_run": ["Our DFT code calculated the response to a field and the vibrations at Γ by perturbation theory in PBE0, for the relaxed crystal, in its magnetic order. The force constants come from a coarser k-mesh than usual, on which soft polar vibrations come out too soft."], "by_quantity": ["birefringence: PBE0, of the electrons alone, at long wavelengths; in size", "refractive index: PBE0, of the electrons alone, at long wavelengths"], "in_general": "Perturbation theory gives the electronic permittivity and, except in most magnets, the Born charges. Where it can't take the ground state's functional, another stands in. Harmonic vibrations give the ions' part. Against measurements, r²SCAN's electronic permittivity was typically 5% off (HSE06's 2%), at worst 31% high or 66% low, and the top frequency 3%. Across 120 crystals, r²SCAN's static permittivity was typically 4% off below 20, and 21% above. Our DFT code gives the electrons' response and force constants. A repeat uses VASP. Our own scripts take slopes where runs give only forces or Berry phases, impose symmetry and sum rules, find the modes, and apply Gonze and Lee's formulas."}, "notes": ["Our DFT code calculated the response to a field and the vibrations at Γ by perturbation theory in PBE0, for the relaxed crystal, in its magnetic order. The force constants come from a coarser k-mesh than usual, on which soft polar vibrations come out too soft."], "structure": {"cell": {"a": 4.611, "b": 5.673, "c": 4.901, "beta": 89.97}, "sites": [["Ni", "2e", 0, 0.1592, 0.25], ["W", "2f", 0.5, 0.6799, 0.25], ["O", "4g", 0.2428, 0.1242, 0.5979], ["O", "4g", 0.2823, 0.392, 0.0674]], "relaxed_in": "PBE0", "starting_structure": "a measured one from the Crystallography Open Database"}, "values": {"electronic_permittivity": 4.83, "static_permittivity": 14.7, "refractive_index": 2.198, "birefringence": 0.122, "lowest_optical_vibration_at_Γ_in_cm⁻¹": 96, "highest_vibration_at_Γ_without_the_longitudinal_shift_in_cm⁻¹": 917, "highest_vibration_at_Γ_with_the_longitudinal_shift_in_cm⁻¹": 925}, "notes_on_the_results": {"notes": ["Electronic permittivity ε∞, with the ions held: 4.62 along b, and from 4.71 to 5.16 in the plane of a and c, with a mean of 4.83. Well below the gap and above the vibrations, the mean gives a refractive index of 2.198, and the birefringence is 0.122.", "Born charges in e, as means over directions: Ni +2.63 (principal values +2.34, +2.48 and +3.07), W +6.57 (principal values +5.58, +6.26 and +7.88), O1 −2.22 (principal values −4.29, −1.42 and −0.93), O2 −2.39 (principal values −3.84, −2.33 and −0.99).", "Static permittivity, with the ions free and the cell held: 12.1 along b, and from 12.5 to 19.6 in the plane of a and c, with a mean of 14.7. Of the 9.89 that the ions add to the mean, 1.95 comes from the vibration at 264 cm⁻¹ (kinetic energy 75% O, 13% Ni and 12% W), 1.32 from that at 282 cm⁻¹ (85% O and 11% Ni) and 1.14 from that at 558 cm⁻¹ (89% O and 11% W). The lowest vibration that adds 0.1 or more is at 183 cm⁻¹ (48% Ni, 30% O and 22% W), and adds 0.28. The polar vibrations' mean frequency, weighted by what each adds and taken over inverse squares, is 299 cm⁻¹.", "Optical vibrations at Γ, without the longitudinal shift, run from 96 to 917 cm⁻¹, and number 33. The lowest one's kinetic energy is 87% W, and the highest one's 97% O. With the field that a long polar wave brings, the highest frequency in any direction is 925 cm⁻¹."]}, "run_times": {"this_calculation": ["Our DFT code, PBE0 DFPT Γ-point phonons with their ground state (24 atoms, 18 k-points, spin-polarised): 61 min on 32 vCPUs (Intel Xeon).", "Our DFT code, PBE0 single point (24 atoms, 18 k-points, spin-polarised): 2.0 min on 16 vCPUs (AMD EPYC).", "Our DFT code, PBE0 DFPT permittivity and Born charges with their ground state (24 atoms, 18 k-points, spin-polarised): 13 min on 32 vCPUs (Intel Xeon).", "Together these used 40 vCPU-hours."]}}